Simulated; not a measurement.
{"formula": "Ca4BiO(PO4)3", "space_group": "P2_1/m", "property": "refractive index and optical absorption", "method": {"name": "r²SCAN by independent particles, moved to HSE06's gap, without excitons, local fields, phonons or spin–orbit coupling", "program": "dft", "known_error": "In our tests on 54 crystals with direct gaps over 1.2 eV, it missed the refractive index measured below the gap by 3% on average, while Abbe numbers were about a quarter too high, and absorption near the edge was often only half the measured."}, "notes": ["If p, d or f levels of Bi form a band edge, spin–orbit coupling mixes them, which can brighten a weak or forbidden transition, though not one that parity forbids, and can shrink the spread between polarisations.", "The onsets share the error of HSE06's gap. In our tests on 56 compounds of Tl, Pb or Bi, HSE06 without spin–orbit coupling missed the measured gap by 0.5 eV on average, and was usually too wide.", "Coordinates of k are in the reciprocal axes of the conventional cell.", "The remaining notes are on the crystal's structure and ground state.", "With spin–orbit coupling a gap in r²SCAN is usually too narrow, so it needn't be nearer the real one than the gap without."], "caution": "Some of these results are doubtful; see the notes after them.", "values": {"refractive_index_at_long_wavelengths": 1.77, "electronic_permittivity": 3.12, "refractive_index_at_589_nm": 1.79, "refractive_index_at_589_nm_by_polarisation": {"along b": 1.77, "at 28° from a": 1.79, "at 58° from c": 1.81}, "birefringence_at_long_wavelengths": 0.042, "birefringence_at_589_nm": 0.046, "abbe_number": 48, "onset_of_direct_absorption_at_1_per_μm_eV": 5.65, "onset_above_band_gap_eV": 0.34, "onset_of_direct_absorption_at_10_per_μm_eV": 5.78, "direct_absorption_at_589_nm_per_μm": 0, "efficiency_of_an_ideal_solar_cell_0.5_μm_thick_by_direct_absorption_percent": 0.0}, "structure": {"cell": {"a": 9.425, "b": 6.919, "c": 9.451, "beta": 119.77}, "sites": [["Ca", "2e", 0.0004, 0.25, 0.2648], ["Ca", "2e", 0.7553, 0.25, 0.503], ["Ca", "4f", 0.3374, 0.5022, 0.1692], ["Bi", "2e", 0.2165, 0.25, 0.7171], ["P", "2e", 0.0293, 0.25, 0.9032], ["P", "2e", 0.3732, 0.25, 0.4671], ["P", "2e", 0.5987, 0.25, 0.1303], ["O", "2e", 0.122, 0.25, 0.0903], ["O", "2e", 0.4102, 0.25, 0.0406], ["O", "2e", 0.4642, 0.25, 0.3691], ["O", "2e", 0.4966, 0.25, 0.6507], ["O", "2e", 0.6673, 0.25, 0.0132], ["O", "2e", 0.8442, 0.25, 0.8318], ["O", "2e", 0.9963, 0.25, 0.5033], ["O", "4f", 0.0856, 0.0719, 0.843], ["O", "4f", 0.2616, 0.0706, 0.4164], ["O", "4f", 0.3426, 0.5718, 0.7563]], "relaxed_in": "r²SCAN", "starting_structure": "a guess, made by putting other elements into another crystal's structure, and relaxing or resizing it with learned potentials"}, "ground_state": {"method": "r²SCAN", "program": "dft", "energy_above_hull_meV_per_atom": 1, "magnetic_order": "none"}, "notes_on_the_results": {"notes": ["Every transition is moved up by 0.93 eV, which makes the least direct gap 5.55 eV, as in HSE06. The band gap in HSE06 is 5.31 eV, and without phonons nothing is absorbed between the two.", "The transition across r²SCAN's least direct gap, at the zone-boundary point k = (0.5, 0, −0.5), is forbidden or nearly so: its Kane energy 2|p|²/m is under 0.01 eV. The first transition at that point whose mean Kane energy is 1 eV or more lies 1.41 eV higher.", "Some polarisation reaches 1 per μm at 5.63 eV, and at 5.72 eV all of them do, a spread of 0.09 eV. The first polarisation lies at 8° from c and the last nearly perpendicular to the bc plane, 78° apart.", "Up to 13 eV, the mean ε₂, smoothed by 0.1 eV, has 5 peaks, of which the lowest in energy and the most prominent are 1.1 at 6.2 eV, 2.6 at 7.3 eV, 3.4 at 9.6 eV and 3.2 at 11.4 eV.", "Spin–orbit coupling, which is left out, narrows the least direct gap by 0.84 eV, and may move the onsets by as much.", "The remaining notes are on the crystal's structure and ground state.", "The ground state's band edges weren't searched for again with spin–orbit coupling, so its gap with that may be too wide.", "Without spin–orbit coupling, a wide gap in r²SCAN of an oxide of Bi is typically within about 10% of the measured edge of absorption."]}, "run_times": {"this_property": ["HSE06 single point with band energies (42 atoms, 12 k-points, bands at 5 k-points): 37 s on 16 vCPUs (AMD EPYC).", "r²SCAN single point with independent-particle optics (42 atoms, 36 k-points, 18-point k-mesh for the optics, 306 bands, k·p interpolation between the k-points): 51 s on 16 vCPUs (AMD EPYC).", "r²SCAN single point with independent-particle optics (42 atoms, 36 k-points, 1 k-point for the optics, 116 empty bands): 26 s on 16 vCPUs (AMD EPYC).", "Together these used 30 vCPU-minutes."]}}